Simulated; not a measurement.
{"formula": "Sc4Ru3Au", "space_group": "P4/mmm", "property": "orbital make-up of the electronic states", "method": {"name": "r²SCAN, with Löwdin's projections of the states", "program": "our DFT code", "known_error": "In our tests on 61 crystals, our DFT code and VASP agreed within 0.05 eV on a centre and 1 point on a share nine times in ten, but another choice of orbitals often changes a share by 10 to 60% of itself, and typically moves a centre by 0.1 eV, or by 0.3 for an early metal's d and 0.7 for a metal's p."}, "notes": ["Our DFT code projects the states on free atoms' orbitals, made orthogonal by Löwdin's method, and our own script averages over energy, so counts and shares are approximate.", "A shell's centre is the mean energy of the middle 80% of its filled states, over all its element's atoms, and its marks are the means around their 10% and 90% points. Its count includes its share of the bonds, so a formally empty shell has one too.", "Energies are from the Fermi level, and states are counted down to −12 eV, or −17 for Sc 3d. A shell may have gaps between its marks, so its centre is a mean and needn't be a level. Weight in a distant band can pull a mark far out, and the centre too.", "Densities of states are of both spins, and are converged to about 5%, except beside narrow peaks and in dips. Those at the Fermi level are averaged over about 0.1 eV, so beside a steep edge they take in its tail.", "The rest of the states lies in shells that aren't named, such as most elements' outer s, or in no orbital, as between the atoms. Most metals' empty p shells aren't projected on, so their neighbours' counts and shares take in part of that weight.", "The d shell of Sc is wide enough to take in part of the neighbours' states, so its weight in the filled states and at the Fermi level can be too high.", "These states are calculated without spin–orbit coupling, which would split Au 5d."], "values": {"filled_shells": {"Sc 3d": {"electrons_per_atom": 1.8, "centre_eV": -1.94, "lower_mark_eV": -4.3, "upper_mark_eV": -0.5}, "Ru 4d": {"electrons_per_atom": 7.6, "centre_eV": -1.79, "lower_mark_eV": -3.0, "upper_mark_eV": -0.8}, "Au 5d": {"electrons_per_atom": 9.5, "centre_eV": -5.45, "lower_mark_eV": -5.6, "upper_mark_eV": -4.6}}, "states_at_the_fermi_level_per_eV_per_atom": 0.41, "mean_states_per_eV_per_atom_in_ranges_from_the_fermi_level": {"−1.5 to 0 eV": 1.09, "−0.3 to 0 eV": 0.46, "0 to 0.3 eV": 0.35, "0 to 1.5 eV": 0.39}, "shares_at_the_fermi_level_percent": {"Sc 3d": 42, "Ru 4d": 25, "Au 5d": 3, "the rest": 30}, "states_at_the_fermi_level_per_eV_per_atom_of_its_element": {"Sc 3d": 0.35, "Ru 4d": 0.28, "Au 5d": 0.096}}, "structure": {"cell": {"a": 4.557, "c": 6.512}, "sites": [["Sc", "4i", 0, 0.5, 0.2387], ["Ru", "1a", 0, 0, 0], ["Ru", "1b", 0, 0, 0.5], ["Ru", "1c", 0.5, 0.5, 0], ["Au", "1d", 0.5, 0.5, 0.5]], "relaxed_in": "r²SCAN", "starting_structure": "a calculated one from the Alexandria database"}, "ground_state": {"method": "r²SCAN", "program": "our DFT code", "energy_above_hull_meV_per_atom": 14, "magnetic_order": "none"}, "notes_on_the_results": {"notes": ["Within 1.5 eV of the Fermi level the density of states, per eV and atom and averaged over about 0.1 eV, is highest (1.98) at the lower end of that range. Within 1.5 eV of the Fermi level it is lowest (0.31) at +0.25 eV."]}, "run_times": {"this_property": ["Our DFT code, r²SCAN single point with density of states (8 atoms, 384 k-points, 2,250-point k-mesh for the density of states): 14 s on 16 vCPUs (AMD EPYC)."]}}